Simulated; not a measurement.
{"formula": "Y2Co(SO4)2(TeO3)2", "space_group": "P-1", "property": "surface energy and band edges", "of": {"face": "(0 0 1)", "termination": "half a plane of Co, with O at 0.50 Å beneath it as cut"}, "method": {"name": "r²SCAN+U (U = 2.3 eV on Co) on a slab", "program": "dft", "known_error": "Magnets with a gap are untested, and on ten faces of other crystals ionisation energies were on average 0.8 eV too low in r²SCAN and 0.4 eV off in HSE06, and up to 1.7 and 1.1 too low. No slab in those tests had a U."}, "notes": ["The slab was started in the crystal's magnetic order, and no other was tried at the face.", "The band edges are the crystal's own, and leave out the face's states in the gap.", "The moments are sizes, for each element's outermost atoms, however deep those lie. Each is within a sphere whose radius is about 0.4 of its atom's shortest bond, so a change in that bond at the face changes the value by that alone.", "The cut leaves half of one plane on each side, and a face that ends in a whole plane can have very different values.", "The cut breaks 7.3 Co–O (2.06 to 2.11 Å) bonds per nm², for the two new faces together.", "The slab is bare and stoichiometric. A learned potential (PET-OMat) chose its cut and starting positions, from which r²SCAN+U relaxed it, with its middle held. A reconstruction may have been missed.", "The values leave out spin–orbit coupling.", "The remaining notes are on the crystal's structure and ground state.", "In our tests on oxides, the gap in r²SCAN with a U missed measured ones by 0.5 eV on average, and was about as often too wide as too narrow.", "r²SCAN+U can choose the wrong magnetic order, or give one to a crystal that really has none."], "caution": "Some of these results are doubtful; see the notes after them.", "values": {"surface_energy_J_per_m2": 0.64, "ionisation_energy_eV": 6.04, "electron_affinity_eV": 2.37, "gap_at_face_eV": 2.7, "empty_surface_states_below_conduction_bottom_eV": 0.97, "tensile_surface_stress_averaged_over_directions_N_per_m": -0.1, "outer_atoms_move_out_from_slab_middle_A": {"Co": -0.6}, "moment_within_spheres_of_topmost_atoms_μB": {"Co": 2.4}, "their_moment_within_spheres_in_the_crystal_μB": {"Co": 2.61}}, "structure": {"cell": {"a": 5.264, "b": 7.811, "c": 8.091, "alpha": 64.54, "beta": 72.82, "gamma": 85.86}, "sites": [["Y", "2i", 0.0813, 0.2517, 0.5181], ["Co", "1a", 0, 0, 0], ["Te", "2i", 0.5156, 0.2731, 0.8386], ["S", "2i", 0.2332, 0.7548, 0.7488], ["O", "2i", 0.0929, 0.5943, 0.7552], ["O", "2i", 0.1301, 0.7748, 0.929], ["O", "2i", 0.1796, 0.9254, 0.5859], ["O", "2i", 0.2498, 0.5612, 0.3963], ["O", "2i", 0.2526, 0.9228, 0.169], ["O", "2i", 0.276, 0.1942, 0.7491], ["O", "2i", 0.4789, 0.2711, 0.2865]], "relaxed_in": "r²SCAN+U (U = 2.3 eV on Co)", "starting_structure": "a calculated one from the Materials Cloud three-dimensional crystals database, as copied in the data set Massive Atomic Diversity", "slab": {"atoms": 126, "thickness_A": 21.0, "surface_cell": {"a": 7.81, "b": 10.53, "gamma": 94.1}}}, "ground_state": {"method": "r²SCAN+U", "program": "dft", "energy_above_hull_meV_per_atom": 0, "magnetic_order": "ferromagnetic", "kind_of_order_is_decided_in_this_method": false}, "notes_on_the_results": {"notes": ["A calculation of the band edges in HSE06 failed.", "In the slab's middle, the orbitals that have a U started from the crystal's own filling. Near its faces they went on from a thinner slab's, which had started from that too. The free atoms were slightly shaken. Some or all of the outer Co ions ended in another filling than the crystal's. The outer ions' other fillings weren't searched, and one may lie lower.", "Another cut of this face gives 0.81 J/m².", "The remaining notes are on the crystal's structure and ground state.", "The magnetic order is undecided, since the lowest states are too close to rank with confidence."]}, "run_times": {"this_property": ["The learned potential PET-OMat, first guess at the structure, which DFT may not use (21 atoms): 9 s on 4 vCPUs (Intel Xeon).", "The learned potential PET-OMat, screening and relaxations of candidate slabs, 3 runs (at most 96 atoms): from 2.0 min (1 face) to 12 min (14 faces) on 16 vCPUs, summing to 21 min.", "r²SCAN+U relaxation in a fixed cell, 11 runs (spin-polarised): from 37 s (21 atoms, 48 k-points, 6 steps) to 8.5 min (126 atoms, 6 k-points, cell with vacuum, 8 steps) on 16 vCPUs, summing to 39 min.", "r²SCAN+U single point, 14 runs (spin-polarised): from 14 s (21 atoms, 48 k-points) to 3.1 min (126 atoms, 6 k-points, cell with vacuum) on 16 vCPUs (AMD EPYC), summing to 13 min.", "r²SCAN+U single point with band energies, 5 runs (spin-polarised): from 9 s (21 atoms, 24 k-points, bands at 1 k-point) to 7.7 min (126 atoms, 6 k-points, bands at 17 k-points, cell with vacuum) on 16 vCPUs (AMD EPYC), summing to 14 min.", "HSE06 single point with band energies (21 atoms, 24 k-points, bands at 5 k-points, spin-polarised): 1.7 min on 16 vCPUs (AMD EPYC).", "HSE06 single point, 2 runs (42 atoms, 6 k-points, spin-polarised, cell with vacuum): 62 min to 1.9 h each on 16 vCPUs (AMD EPYC).", "HSE06 single point, unfinished (84 atoms, 4 k-points, spin-polarised, cell with vacuum): 5.0 h on 32 vCPUs (AMD EPYC).", "Together these used 231 vCPU-hours.", "These runs were for 4 cuts of its faces together."]}}